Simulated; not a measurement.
{"formula": "K3Na2SnP3", "space_group": "Cmce", "property": "band gap", "method": {"name": "HSE06, without phonons or spin–orbit coupling, but for the values that name the coupling", "program": "dft", "known_error": "In our tests on 150 semiconductors to which it gave 1 to 4 eV, HSE06 missed the measured gap by 0.3 eV on average, and was up to about 1 eV too narrow in ionic ones."}, "notes": ["The change that spin–orbit coupling makes to the gap is from HSE06 made self-consistent with it.", "Coordinates of k are in the reciprocal axes of the conventional cell."], "structure": {"cell": {"a": 19.827, "b": 6.617, "c": 14.904}, "sites": [["K", "8f", 0, 0.2359, 0.1802], ["K", "16g", 0.1673, 0.228, 0.8239], ["Na", "8d", 0.0808, 0, 0], ["Na", "8d", 0.2446, 0, 0], ["Sn", "8d", 0.4114, 0, 0], ["P", "8f", 0, 0.2043, 0.407], ["P", "16g", 0.1583, 0.2205, 0.604]], "relaxed_in": "r²SCAN+rVV10", "starting_structure": "a calculated one from the Materials Project"}, "values": {"band_gap_eV": 1.83, "gap_type": "indirect, but nearly direct", "valence_top_at": "zone-boundary point k = (1, 0, 0)", "conduction_bottom_at": "Γ", "least_direct_gap_eV": 1.84, "least_direct_gap_at": "Γ", "band_gap_with_spin_orbit_eV": 1.83, "least_direct_gap_with_spin_orbit_eV": 1.84}, "ground_state": {"method": "r²SCAN+rVV10", "program": "dft", "energy_above_hull_meV_per_atom": 0, "band_gap_eV": 1.46, "band_gap_with_spin_orbit_eV": 1.46, "magnetic_order": "none"}, "run_times": {"this_property": ["HSE06 single point with band energies, 2 runs (36 atoms, 6 k-points): 27 s (bands at 5 k-points) and 28 s (bands at 1 k-point) on 32 vCPUs (AMD EPYC).", "HSE06+SOC single point with band energies (36 atoms, 6 k-points, bands at 1 k-point): 1.9 min on 32 vCPUs (AMD EPYC).", "Together these used 91 vCPU-minutes."]}}